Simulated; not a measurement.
{"formula": "CoZnGe", "space_group": "P4_2/mmc", "property": "optical response and colour of a metal", "method": {"name": "r²SCAN", "program": "dft", "known_error": "In our tests on 21 metals, its reflectance near 633 nm missed the measured one by 4 percentage points in the median, but by 19 to 28 in copper, TiN and AuAl₂, and in an earlier test by 38 in VN."}, "notes": ["The spectrum is that of independent particles, without local fields or spin–orbit coupling. The free electrons' damping isn't calculated, but taken as 0.1 eV. The transitions between bands are smeared by 0.1 eV, and their lifetimes, which would smooth peaks and dips, are left out.", "A reflectance is a flat surface's at normal incidence, and the colour is that of its mirror reflection in daylight. They and ε are means over polarisations. The film is free-standing and has that mean ε, and the sunlight is AM1.5G. The sphere is far smaller than the wavelength, and a value for a range is a mean over photon energy. The dip is the lowest clear local minimum from 390 to 750 nm, and its place is only rough.", "These are the figures of the magnetic order that is given, and can change much with that order. The plasma energy and colour can be far off if the moments are false.", "The lowest plasmon is taken as the first energy at which ε₁ rises through zero with an ε₂ under 2, or under 5 if that zero is sharp. The strongest peak of energy loss can lie far higher. Over 8 eV ε₁ often grazes zero, so the plasmon can be many eV wide, and another zero could have counted. Its energy hasn't been tested against measurement.", "The remaining notes are on the crystal's structure and ground state.", "r²SCAN puts the magnetic metals Cr, Fe and Co too low in energy beside many of their compounds, so one that has been made can seem unstable, most of all where that element is among its competing phases."], "caution": "The crystal's structure or ground state is in some doubt; see the notes after the results.", "values": {"unscreened_plasma_energy_of_free_electrons_eV": 5.68, "least_unscreened_plasma_energy_over_polarisations_eV": 4.34, "polarisation_of_plasmon_and_onset": "across c", "lowest_plasmon_eV": 16.54, "interband_onset_eV": null, "reflectance_percent": {"450 nm": 39, "550 nm": 35, "633 nm": 32, "650 nm": 33}, "permittivity_at_633_nm": {"ε1": 3.7, "ε2": 6.4}, "dip_in_reflectance": {"wavelength_nm": 620, "reflectance_percent": 31}, "interband_ε2": {"0.5 eV": 21, "0.75 eV": 14, "1 eV": 9.4, "1.25 eV": 7.8, "1.5 eV": 6.8, "2 eV": 6.2, "3 eV": 12, "5 eV": 11}, "colour_CIELAB": {"L*": 65, "a*": -1, "b*": -5, "C*": 6}, "sunlight_absorbed_by_an_opaque_piece_percent": 47, "daylight_through_a_10_nm_film_percent": 46, "width_of_hyperbolic_range_eV": 0.0, "absorption_of_a_small_sphere_in_water_um2_per_um3": {"400 to 700 nm": 15, "700 to 1350 nm": 11}, "mean_interband_ε2_from_800_to_2500_nm": 11}, "structure": {"cell": {"a": 4.046, "c": 5.254}, "sites": [["Co", "2e", 0, 0, 0.25], ["Zn", "2c", 0, 0.5, 0], ["Ge", "2d", 0, 0.5, 0.5]], "relaxed_in": "r²SCAN", "starting_structure": "a calculated one from the Alexandria database"}, "ground_state": {"method": "r²SCAN", "program": "dft", "energy_above_hull_meV_per_atom": 73, "magnetic_order": "ferromagnetic", "kind_of_order_is_decided_in_this_method": false}, "notes_on_the_results": {"notes": ["The free electrons' plasma energy is 5.68 eV (6.2 across c and 4.3 along c). The plasmon is given for light polarised across c, where the crystal conducts best. That polarisation's ε₁ first rises through zero at 1.90 eV, but with an ε₂ of 6.7 that is too damped to count as a plasmon. The lowest zero that is sharp, or has little loss, is the plasmon at 16.54 eV.", "Up to 8 eV, the mean ε₂ of the transitions between bands has a local peak of 17 at 3.5 eV. For light polarised across c, the ε₂ of the transitions between bands is already over 1 at 0.3 eV, the lowest energy that is looked at, so no onset is given. A clear window, in which it stays under 1 just above the plasmon, is looked for only where the plasmon lies under 5 eV.", "At 633 nm, depending on the polarisation, it reflects 33% across c and 29% along c, a contrast of 3 points by the unrounded values.", "Between 0.5 and 5 eV, a small sphere of it in water absorbs with its most prominent peak at 1.77 eV, where its cross-section for each volume is 20 μm² per μm³ and ε is −2.6 + 7.0i for the polarisation that absorbs most. By 5 eV that cross-section has risen further, to 42. The sphere's plasmon needs ε₁ near −3.5 and a small ε₂.", "From 1.41 eV to 1.89 eV, ε₁ is negative for one polarisation and positive for another, and that is the widest of several such stretches. But to count as hyperbolic it has to be larger in size than ε₂ in both, and no such range is 0.05 eV wide. Within that stretch it comes nearest at 1.61 eV, where ε is −5.9 + 7.9i across c and 4.0 + 5.2i along c.", "The remaining notes are on the crystal's structure and ground state.", "Another structure of this formula, one built by analogy with a form of MgCoGe, in space group P4/nmm, lies 36 meV per atom below the crystal.", "The magnetic order is undecided, since the lowest states are too close to rank with confidence. DFT often gives a metal weak moments that the real one lacks, so this one's may not be real."]}, "run_times": {"this_property": ["r²SCAN single point with independent-particle optics (6 atoms, 1,152 k-points, 288-point k-mesh for the optics, 84 bands, k·p interpolation between the k-points, spin-polarised): 1.9 min on 4 vCPUs (Intel Xeon)."]}}